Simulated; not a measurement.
{"formula": "B", "space_group": "R-3m", "property": "band gap", "method": {"name": "HSE06, without phonons or spin–orbit coupling, but for the values that name the coupling", "program": "dft", "known_error": "In our tests on 150 semiconductors to which it gave 1 to 4 eV, HSE06 missed the measured gap by 0.3 eV on average, and was up to about 1 eV too narrow in ionic ones."}, "notes": ["Coordinates of k are in the reciprocal axes of the conventional cell."], "caution": "The crystal's structure or ground state is in some doubt; see the notes after the results.", "structure": {"cell": {"a": 4.899, "c": 12.514}, "sites": [["B", "18h", 0.1185, 0.8815, 0.3914], ["B", "18h", 0.1371, 0.8629, 0.1424]], "relaxed_in": "r²SCAN", "starting_structure": "a measured one from the Crystallography Open Database"}, "values": {"band_gap_eV": 2.1, "gap_type": "indirect", "valence_top_at": "zone-boundary point k = (0, 0, 1.5)", "conduction_bottom_at": "Γ", "least_direct_gap_eV": 2.5, "least_direct_gap_at": "Γ", "band_gap_with_spin_orbit_eV": 2.09}, "measured": ["Measured on B (phase not stated): band gap 1.5 eV (0 K).", "Measured on B (β, R-3m): band gap 1.53 eV (direct).", "Measured on B (β-rhombohedral, R-3m): band gap 1.56 eV (intrinsic, approximate).", "Measured on B (amorphous): smallest direct gap 2.08 eV (298 K, onset of direct absorption, tentative assignment, 0.37 um film, optical absorption)."], "ground_state": {"method": "r²SCAN", "program": "dft", "energy_above_hull_meV_per_atom": 0, "band_gap_eV": 1.61, "magnetic_order": "none"}, "notes_on_the_results": {"notes": ["The gap with spin–orbit coupling is HSE06's, less the 0.01 eV that the coupling takes from the gap in r²SCAN on this structure.", "The remaining notes are on the crystal's structure and ground state.", "Learned potentials relaxed some other structures of this formula and put them higher, and DFT didn't calculate them, so one may still be lower."]}, "run_times": {"this_property": ["HSE06 single point with band energies (12 atoms, 5×5×5 k-mesh, bands at 5 k-points): 18 s on 16 vCPUs (Intel Xeon).", "r²SCAN+SOC single point with band energies (12 atoms, 5×5×5 k-mesh, with a search for the band edges): 16 s on 16 vCPUs (AMD EPYC).", "Together these used 9.1 vCPU-minutes.", "Of these, the runs added for a study of the band edges with spin–orbit coupling used 4.3 vCPU-minutes."]}}